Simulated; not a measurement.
{"series": "H₂ splitting across the bonds of fluorosilicate glass (SiOF) with 7% F", "what_changes": "the bond", "about": "These values are gathered from the members' own records, and the series may have further members that aren't given here. A pair of members is compared in the methods that have both. The methods disagree on it if two put it in opposite orders, each by more than any stated margin, and it's otherwise too close to tell if one is within that margin. Signs are counted likewise. A percentage is null where the mean size is within the margin. Agreement between methods doesn't show that they're right.", "quantities": [{"quantity": "the lowest top over the free gas, in eV", "methods_and_checks": ["Plane-wave PAW DFT in VASP 6.6.1, at Γ, in periodic amorphous cells with no surface, which a learned potential quenched or annealed and DFT relaxed. The learned potential PET-MAD searched the bonds, and r²SCAN+rVV10 repeated a few. The other methods are single points at its structures. A molecule H–Y splits across a bond M–X, to give M–Y and X–H. It reacts, with no second one to help it, and energies have no zero-point term. A top is a path's highest saddle, and its barrier counts from the lowest minimum found before it, inside the film. A lowest value is among the few bonds that DFT repeated, and a typical one is a mean over about three near the potential's median. Energies over the free gas include the strain of making room in a cell of fixed volume, which a surface would spare, and which can outweigh the bonds' own energies in a dense film or for a large molecule. At a metal, Y usually ends among several cations, of which M is only one and needn't be the nearest, so a film's different bonds can give much the same products. In a silicate X may have no second Si, so that the reaction there cuts no bridge between two Si. These reactions missed our thin check against measurements: the lowest energies of reaction were about 1.1 eV (530%) too low, the measured ones lay between our lowest and typical ones, and one of three orders was wrong. In small molecules all four functionals put such tops about 0.2 eV (15%) under CCSD(T)'s, so their agreement doesn't bound the error. A typical value is also unsure by about 0.2 eV (11 to 27%), from the choice of bonds. In films with a metal, a harder search moved values by up to 0.4 eV (about half their size), and a large molecule's typical ones by far more."], "members": [{"member": "Si–F", "r²SCAN+rVV10": 2.45, "r²SCAN": 2.56, "rev-vdW-DF2": 2.35, "PBE0-D3(BJ)": 2.48}, {"member": "Si–O", "r²SCAN+rVV10": 2.24, "r²SCAN": 2.31, "rev-vdW-DF2": 2.1, "PBE0-D3(BJ)": 2.18}], "agreement": {"margin": 0.1, "all methods": {"on_each_member's_sign": {"agree": 2, "disagree": 0}, "on_each_pair's_order": {"agree": 1, "disagree": 0}}, "r²SCAN against r²SCAN+rVV10": {"on_each_member's_sign": {"agree": 2, "disagree": 0}, "on_each_pair's_order": {"agree": 1, "disagree": 0}, "mean_difference": 0.09, "mean_absolute_difference_as_percent_of_the_mean_size": 3.8, "mean_absolute_difference_in_changes_between_members_as_percent_of_their_mean_size": 19.0}, "rev-vdW-DF2 against r²SCAN+rVV10": {"on_each_member's_sign": {"agree": 2, "disagree": 0}, "on_each_pair's_order": {"agree": 1, "disagree": 0}, "mean_difference": -0.12, "mean_absolute_difference_as_percent_of_the_mean_size": 5.1, "mean_absolute_difference_in_changes_between_members_as_percent_of_their_mean_size": 19.0}, "PBE0-D3(BJ) against r²SCAN+rVV10": {"on_each_member's_sign": {"agree": 2, "disagree": 0}, "on_each_pair's_order": {"agree": 1, "disagree": 0}, "mean_difference": -0.015, "mean_absolute_difference_as_percent_of_the_mean_size": 1.9, "mean_absolute_difference_in_changes_between_members_as_percent_of_their_mean_size": 42.9}}}, {"quantity": "the barrier at the bond with the lowest top, in eV", "methods_and_checks": ["Plane-wave PAW DFT in VASP 6.6.1, at Γ, in periodic amorphous cells with no surface, which a learned potential quenched or annealed and DFT relaxed. The learned potential PET-MAD searched the bonds, and r²SCAN+rVV10 repeated a few. The other methods are single points at its structures. A molecule H–Y splits across a bond M–X, to give M–Y and X–H. It reacts, with no second one to help it, and energies have no zero-point term. A top is a path's highest saddle, and its barrier counts from the lowest minimum found before it, inside the film. A lowest value is among the few bonds that DFT repeated, and a typical one is a mean over about three near the potential's median. Energies over the free gas include the strain of making room in a cell of fixed volume, which a surface would spare, and which can outweigh the bonds' own energies in a dense film or for a large molecule. At a metal, Y usually ends among several cations, of which M is only one and needn't be the nearest, so a film's different bonds can give much the same products. In a silicate X may have no second Si, so that the reaction there cuts no bridge between two Si. These reactions missed our thin check against measurements: the lowest energies of reaction were about 1.1 eV (530%) too low, the measured ones lay between our lowest and typical ones, and one of three orders was wrong. In small molecules all four functionals put such tops about 0.2 eV (15%) under CCSD(T)'s, so their agreement doesn't bound the error. A typical value is also unsure by about 0.2 eV (11 to 27%), from the choice of bonds. In films with a metal, a harder search moved values by up to 0.4 eV (about half their size), and a large molecule's typical ones by far more."], "members": [{"member": "Si–F", "r²SCAN+rVV10": 2.58, "r²SCAN": 2.6, "rev-vdW-DF2": 2.48, "PBE0-D3(BJ)": 2.62}, {"member": "Si–O", "r²SCAN+rVV10": 2.26, "r²SCAN": 2.25, "rev-vdW-DF2": 2.08, "PBE0-D3(BJ)": 2.22}], "agreement": {"margin": 0.1, "all methods": {"on_each_member's_sign": {"agree": 2, "disagree": 0}, "on_each_pair's_order": {"agree": 1, "disagree": 0}}, "r²SCAN against r²SCAN+rVV10": {"on_each_member's_sign": {"agree": 2, "disagree": 0}, "on_each_pair's_order": {"agree": 1, "disagree": 0}, "mean_difference": 0.005, "mean_absolute_difference_as_percent_of_the_mean_size": 0.6, "mean_absolute_difference_in_changes_between_members_as_percent_of_their_mean_size": 9.4}, "rev-vdW-DF2 against r²SCAN+rVV10": {"on_each_member's_sign": {"agree": 2, "disagree": 0}, "on_each_pair's_order": {"agree": 1, "disagree": 0}, "mean_difference": -0.14, "mean_absolute_difference_as_percent_of_the_mean_size": 5.8, "mean_absolute_difference_in_changes_between_members_as_percent_of_their_mean_size": 25.0}, "PBE0-D3(BJ) against r²SCAN+rVV10": {"on_each_member's_sign": {"agree": 2, "disagree": 0}, "on_each_pair's_order": {"agree": 1, "disagree": 0}, "mean_difference": 0.0, "mean_absolute_difference_as_percent_of_the_mean_size": 1.7, "mean_absolute_difference_in_changes_between_members_as_percent_of_their_mean_size": 25.0}}}, {"quantity": "the lowest energy of reaction, in eV", "methods_and_checks": ["Plane-wave PAW DFT in VASP 6.6.1, at Γ, in periodic amorphous cells with no surface, which a learned potential quenched or annealed and DFT relaxed. The learned potential PET-MAD searched the bonds, and r²SCAN+rVV10 repeated a few. The other methods are single points at its structures. A molecule H–Y splits across a bond M–X, to give M–Y and X–H. It reacts, with no second one to help it, and energies have no zero-point term. A top is a path's highest saddle, and its barrier counts from the lowest minimum found before it, inside the film. A lowest value is among the few bonds that DFT repeated, and a typical one is a mean over about three near the potential's median. Energies over the free gas include the strain of making room in a cell of fixed volume, which a surface would spare, and which can outweigh the bonds' own energies in a dense film or for a large molecule. At a metal, Y usually ends among several cations, of which M is only one and needn't be the nearest, so a film's different bonds can give much the same products. In a silicate X may have no second Si, so that the reaction there cuts no bridge between two Si. These reactions missed our thin check against measurements: the lowest energies of reaction were about 1.1 eV (530%) too low, the measured ones lay between our lowest and typical ones, and one of three orders was wrong. In small molecules all four functionals put such tops about 0.2 eV (15%) under CCSD(T)'s, so their agreement doesn't bound the error. A typical value is also unsure by about 0.2 eV (11 to 27%), from the choice of bonds. In films with a metal, a harder search moved values by up to 0.4 eV (about half their size), and a large molecule's typical ones by far more."], "members": [{"member": "Si–F", "r²SCAN+rVV10": 1.44, "r²SCAN": 1.38, "rev-vdW-DF2": 1.25, "PBE0-D3(BJ)": 1.18}, {"member": "Si–O", "r²SCAN+rVV10": 0.74, "r²SCAN": 0.83, "rev-vdW-DF2": 0.66, "PBE0-D3(BJ)": 0.68}], "agreement": {"margin": 0.1, "all methods": {"on_each_member's_sign": {"agree": 2, "disagree": 0}, "on_each_pair's_order": {"agree": 1, "disagree": 0}}, "r²SCAN against r²SCAN+rVV10": {"on_each_member's_sign": {"agree": 2, "disagree": 0}, "on_each_pair's_order": {"agree": 1, "disagree": 0}, "mean_difference": 0.015, "mean_absolute_difference_as_percent_of_the_mean_size": 6.9, "mean_absolute_difference_in_changes_between_members_as_percent_of_their_mean_size": 21.4}, "rev-vdW-DF2 against r²SCAN+rVV10": {"on_each_member's_sign": {"agree": 2, "disagree": 0}, "on_each_pair's_order": {"agree": 1, "disagree": 0}, "mean_difference": -0.135, "mean_absolute_difference_as_percent_of_the_mean_size": 12.4, "mean_absolute_difference_in_changes_between_members_as_percent_of_their_mean_size": 15.7}, "PBE0-D3(BJ) against r²SCAN+rVV10": {"on_each_member's_sign": {"agree": 2, "disagree": 0}, "on_each_pair's_order": {"agree": 1, "disagree": 0}, "mean_difference": -0.16, "mean_absolute_difference_as_percent_of_the_mean_size": 14.7, "mean_absolute_difference_in_changes_between_members_as_percent_of_their_mean_size": 28.6}}}, {"quantity": "a typical top over the free gas, in eV", "methods_and_checks": ["Plane-wave PAW DFT in VASP 6.6.1, at Γ, in periodic amorphous cells with no surface, which a learned potential quenched or annealed and DFT relaxed. The learned potential PET-MAD searched the bonds, and r²SCAN+rVV10 repeated a few. The other methods are single points at its structures. A molecule H–Y splits across a bond M–X, to give M–Y and X–H. It reacts, with no second one to help it, and energies have no zero-point term. A top is a path's highest saddle, and its barrier counts from the lowest minimum found before it, inside the film. A lowest value is among the few bonds that DFT repeated, and a typical one is a mean over about three near the potential's median. Energies over the free gas include the strain of making room in a cell of fixed volume, which a surface would spare, and which can outweigh the bonds' own energies in a dense film or for a large molecule. At a metal, Y usually ends among several cations, of which M is only one and needn't be the nearest, so a film's different bonds can give much the same products. In a silicate X may have no second Si, so that the reaction there cuts no bridge between two Si. These reactions missed our thin check against measurements: the lowest energies of reaction were about 1.1 eV (530%) too low, the measured ones lay between our lowest and typical ones, and one of three orders was wrong. In small molecules all four functionals put such tops about 0.2 eV (15%) under CCSD(T)'s, so their agreement doesn't bound the error. A typical value is also unsure by about 0.2 eV (11 to 27%), from the choice of bonds. In films with a metal, a harder search moved values by up to 0.4 eV (about half their size), and a large molecule's typical ones by far more."], "members": [{"member": "Si–F", "note": "It's over 3 bonds.", "r²SCAN+rVV10": 2.57, "r²SCAN": 2.66, "rev-vdW-DF2": 2.47, "PBE0-D3(BJ)": 2.57}, {"member": "Si–O", "note": "It's over 3 bonds. A doubt at one of them: The path's stretches weren't all joined by saddles' own descents, so it may have a further hump.", "r²SCAN+rVV10": 2.65, "r²SCAN": 2.74, "rev-vdW-DF2": 2.57, "PBE0-D3(BJ)": 2.6}], "agreement": {"margin": 0.1, "all methods": {"on_each_member's_sign": {"agree": 2, "disagree": 0}, "on_each_pair's_order": {"agree": 0, "disagree": 0, "too_close_to_tell": 1}}, "r²SCAN against r²SCAN+rVV10": {"on_each_member's_sign": {"agree": 2, "disagree": 0}, "on_each_pair's_order": {"agree": 0, "disagree": 0, "too_close_to_tell": 1}, "mean_difference": 0.09, "mean_absolute_difference_as_percent_of_the_mean_size": 3.4, "mean_absolute_difference_in_changes_between_members_as_percent_of_their_mean_size": null}, "rev-vdW-DF2 against r²SCAN+rVV10": {"on_each_member's_sign": {"agree": 2, "disagree": 0}, "on_each_pair's_order": {"agree": 0, "disagree": 0, "too_close_to_tell": 1}, "mean_difference": -0.09, "mean_absolute_difference_as_percent_of_the_mean_size": 3.4, "mean_absolute_difference_in_changes_between_members_as_percent_of_their_mean_size": null}, "PBE0-D3(BJ) against r²SCAN+rVV10": {"on_each_member's_sign": {"agree": 2, "disagree": 0}, "on_each_pair's_order": {"agree": 0, "disagree": 0, "too_close_to_tell": 1}, "mean_difference": -0.025, "mean_absolute_difference_as_percent_of_the_mean_size": 1.0, "mean_absolute_difference_in_changes_between_members_as_percent_of_their_mean_size": null}}}, {"quantity": "a typical barrier, in eV", "methods_and_checks": ["Plane-wave PAW DFT in VASP 6.6.1, at Γ, in periodic amorphous cells with no surface, which a learned potential quenched or annealed and DFT relaxed. The learned potential PET-MAD searched the bonds, and r²SCAN+rVV10 repeated a few. The other methods are single points at its structures. A molecule H–Y splits across a bond M–X, to give M–Y and X–H. It reacts, with no second one to help it, and energies have no zero-point term. A top is a path's highest saddle, and its barrier counts from the lowest minimum found before it, inside the film. A lowest value is among the few bonds that DFT repeated, and a typical one is a mean over about three near the potential's median. Energies over the free gas include the strain of making room in a cell of fixed volume, which a surface would spare, and which can outweigh the bonds' own energies in a dense film or for a large molecule. At a metal, Y usually ends among several cations, of which M is only one and needn't be the nearest, so a film's different bonds can give much the same products. In a silicate X may have no second Si, so that the reaction there cuts no bridge between two Si. These reactions missed our thin check against measurements: the lowest energies of reaction were about 1.1 eV (530%) too low, the measured ones lay between our lowest and typical ones, and one of three orders was wrong. In small molecules all four functionals put such tops about 0.2 eV (15%) under CCSD(T)'s, so their agreement doesn't bound the error. A typical value is also unsure by about 0.2 eV (11 to 27%), from the choice of bonds. In films with a metal, a harder search moved values by up to 0.4 eV (about half their size), and a large molecule's typical ones by far more."], "members": [{"member": "Si–F", "note": "It's over 3 bonds.", "r²SCAN+rVV10": 2.68, "r²SCAN": 2.69, "rev-vdW-DF2": 2.58, "PBE0-D3(BJ)": 2.69}, {"member": "Si–O", "note": "It's over 3 bonds. A doubt at one of them: The path's stretches weren't all joined by saddles' own descents, so it may have a further hump.", "r²SCAN+rVV10": 2.77, "r²SCAN": 2.79, "rev-vdW-DF2": 2.72, "PBE0-D3(BJ)": 2.75}], "agreement": {"margin": 0.1, "all methods": {"on_each_member's_sign": {"agree": 2, "disagree": 0}, "on_each_pair's_order": {"agree": 0, "disagree": 0, "too_close_to_tell": 1}}, "r²SCAN against r²SCAN+rVV10": {"on_each_member's_sign": {"agree": 2, "disagree": 0}, "on_each_pair's_order": {"agree": 0, "disagree": 0, "too_close_to_tell": 1}, "mean_difference": 0.015, "mean_absolute_difference_as_percent_of_the_mean_size": 0.6, "mean_absolute_difference_in_changes_between_members_as_percent_of_their_mean_size": null}, "rev-vdW-DF2 against r²SCAN+rVV10": {"on_each_member's_sign": {"agree": 2, "disagree": 0}, "on_each_pair's_order": {"agree": 0, "disagree": 0, "too_close_to_tell": 1}, "mean_difference": -0.075, "mean_absolute_difference_as_percent_of_the_mean_size": 2.8, "mean_absolute_difference_in_changes_between_members_as_percent_of_their_mean_size": null}, "PBE0-D3(BJ) against r²SCAN+rVV10": {"on_each_member's_sign": {"agree": 2, "disagree": 0}, "on_each_pair's_order": {"agree": 0, "disagree": 0, "too_close_to_tell": 1}, "mean_difference": -0.005, "mean_absolute_difference_as_percent_of_the_mean_size": 0.6, "mean_absolute_difference_in_changes_between_members_as_percent_of_their_mean_size": null}}}, {"quantity": "a typical energy of reaction, in eV", "methods_and_checks": ["Plane-wave PAW DFT in VASP 6.6.1, at Γ, in periodic amorphous cells with no surface, which a learned potential quenched or annealed and DFT relaxed. The learned potential PET-MAD searched the bonds, and r²SCAN+rVV10 repeated a few. The other methods are single points at its structures. A molecule H–Y splits across a bond M–X, to give M–Y and X–H. It reacts, with no second one to help it, and energies have no zero-point term. A top is a path's highest saddle, and its barrier counts from the lowest minimum found before it, inside the film. A lowest value is among the few bonds that DFT repeated, and a typical one is a mean over about three near the potential's median. Energies over the free gas include the strain of making room in a cell of fixed volume, which a surface would spare, and which can outweigh the bonds' own energies in a dense film or for a large molecule. At a metal, Y usually ends among several cations, of which M is only one and needn't be the nearest, so a film's different bonds can give much the same products. In a silicate X may have no second Si, so that the reaction there cuts no bridge between two Si. These reactions missed our thin check against measurements: the lowest energies of reaction were about 1.1 eV (530%) too low, the measured ones lay between our lowest and typical ones, and one of three orders was wrong. In small molecules all four functionals put such tops about 0.2 eV (15%) under CCSD(T)'s, so their agreement doesn't bound the error. A typical value is also unsure by about 0.2 eV (11 to 27%), from the choice of bonds. In films with a metal, a harder search moved values by up to 0.4 eV (about half their size), and a large molecule's typical ones by far more."], "members": [{"member": "Si–F", "note": "It's over 3 bonds.", "r²SCAN+rVV10": 1.49, "r²SCAN": 1.45, "rev-vdW-DF2": 1.32, "PBE0-D3(BJ)": 1.28}, {"member": "Si–O", "note": "It's over 3 bonds.", "r²SCAN+rVV10": 1.21, "r²SCAN": 1.3, "rev-vdW-DF2": 1.14, "PBE0-D3(BJ)": 1.12}], "agreement": {"margin": 0.1, "all methods": {"on_each_member's_sign": {"agree": 2, "disagree": 0}, "on_each_pair's_order": {"agree": 1, "disagree": 0}}, "r²SCAN against r²SCAN+rVV10": {"on_each_member's_sign": {"agree": 2, "disagree": 0}, "on_each_pair's_order": {"agree": 1, "disagree": 0}, "mean_difference": 0.025, "mean_absolute_difference_as_percent_of_the_mean_size": 4.8, "mean_absolute_difference_in_changes_between_members_as_percent_of_their_mean_size": 46.4}, "rev-vdW-DF2 against r²SCAN+rVV10": {"on_each_member's_sign": {"agree": 2, "disagree": 0}, "on_each_pair's_order": {"agree": 1, "disagree": 0}, "mean_difference": -0.12, "mean_absolute_difference_as_percent_of_the_mean_size": 8.9, "mean_absolute_difference_in_changes_between_members_as_percent_of_their_mean_size": 35.7}, "PBE0-D3(BJ) against r²SCAN+rVV10": {"on_each_member's_sign": {"agree": 2, "disagree": 0}, "on_each_pair's_order": {"agree": 1, "disagree": 0}, "mean_difference": -0.15, "mean_absolute_difference_as_percent_of_the_mean_size": 11.1, "mean_absolute_difference_in_changes_between_members_as_percent_of_their_mean_size": 42.9}}}]}